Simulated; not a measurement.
{"formula": "Nd3NiAlS7", "space_group": "P6_3", "property": "magnetic ordering temperature, exchange couplings and magnons", "method": {"name": "r²SCAN linear response, with a classical Monte Carlo", "program": "Our DFT code and UppASD 6.0.2"}, "notes": ["These values belong to the calculated collinear order, which may well not be the real one, and another order would have others.", "The spins are turned slightly, with all the electrons free to relax, and the energy is mapped on E = −Σ J e·e over pairs of unit vectors, so a positive J favours parallel spins.", "The model leaves out anisotropy, which can hold a collinear order against a small gain.", "The Curie–Weiss temperature is much rougher than an ordering temperature, and can have the wrong sign where couplings compete.", "A coupling's neighbours are the number of such pairs that an atom of its first site has, on average.", "With the same couplings, quantum spins S would have mean-field and Curie–Weiss temperatures (S + 1)/S times as large as these classical ones.", "The remaining notes are on the crystal's structure and ground state.", "Nd is calculated as trivalent, with its 4f electrons held in the core, so their moment and levels are left out. Its PAW file is pslibrary's, regenerated with an added f projector that was set by agreement with VASP.", "r²SCAN can choose the wrong magnetic order, or give one to a crystal that really has none."], "caution": "Some of these results are doubtful; see the notes after them.", "values": {"neel_temperature_without_4f_moments_K": null, "mean_field_temperature_without_4f_moments_K": null, "curie_weiss_temperature_without_4f_moments_K": -93, "model_keeps_the_order": false, "magnon_bandwidth_meV": null, "mean_spins_with_what_they_induce_μB": {"Ni": 1.94}, "chief_couplings": [{"pair": "Ni–Ni", "distance_Å": 3.1, "neighbours": 2, "spins": "opposed", "J_meV": -11.9}, {"pair": "Ni–Ni", "distance_Å": 6.2, "neighbours": 2, "spins": "parallel", "J_meV": 0.25}, {"pair": "Ni–Ni", "distance_Å": 9.88, "neighbours": 6, "spins": "parallel", "J_meV": -0.06}]}, "structure": {"cell": {"a": 9.877, "c": 6.203}, "sites": [["Nd", "6c", 0.1538, 0.3759, 0], ["Ni", "2a", 0, 0, 0.3219], ["Al", "2b", "1/3", "2/3", 0.4237], ["S", "2b", "1/3", "2/3", 0.7821], ["S", "6c", 0.0952, 0.2264, 0.5834], ["S", "6c", 0.0943, 0.5709, 0.2787]], "relaxed_in": "r²SCAN", "starting_structure": "a calculated one from the Materials Project"}, "ground_state": {"method": "r²SCAN", "program": "our DFT code", "energy_above_hull_meV_per_atom": 0, "magnetic_order_without_4f_moments": "antiferromagnetic"}, "notes_on_the_results": {"notes": ["In this calculation it is an insulator. The 4f spins of Nd are left out, since those electrons are held in the core. So these results are for the other spins alone. In the real crystal the 4f spins couple to those, which can change the order, its temperature and its magnons, most where the other spins' own couplings are weak.", "All of one atom's couplings add up to: Ni +24.3 meV. In such a sum each counts as positive where it favours this order. The model fades them out between 7 and 14 Å, and each sum is of the faded ones, though the chief couplings are given whole. In the model, parallel spins lie 24 meV per spin above this order, with the structure held.", "Cooled in UppASD, the model ends in a spiral or canted state, 0.16 meV per spin below this order. That gain is 1.3% of the cooled state's energy. In that state the Ni–Ni pairs at 9.88 Å that are parallel in this order have a mean cosine of −0.50, and the Ni–Ni pairs at 10.35 Å that are opposed in this order have a mean cosine of +0.50.", "In a classical Monte Carlo (UppASD) the cooled state orders at 8.0 K, against 95 K in mean field. Since that state isn't the collinear order that was calculated, neither of its temperatures is given as a value. Its couplings of over a twentieth of the strongest join the spins only into chains. The Monte Carlo's figure then rests on what little holds the order together, and on the shape of the sample that was simulated, so it isn't given as a value. Whether and where the real crystal orders would also depend on quantum fluctuations and on the anisotropy, which is left out.", "The response is on a k-mesh of 45 points, with a smearing of 0.05 eV.", "For Cr, Mn, Fe and Ni, r²SCAN's couplings are usually too strong (judging by Alaei et al., arXiv:2504.15764). Classical spins order too low, which partly hides that in the temperature.", "The remaining notes are on the crystal's structure and ground state.", "Without a U, the gap in r²SCAN of a compound with moments on an open d shell can be several times too narrow."]}, "run_times": {"this_property": ["Our DFT code, r²SCAN single point (24 atoms, 45 k-points, spin-polarised, light settings): 20 s on 16 vCPUs (AMD EPYC).", "Our DFT code, r²SCAN single point with exchange couplings (24 atoms, 45 k-points, spin-polarised): 6.2 min on 16 vCPUs (Intel Xeon).", "UppASD, classical Heisenberg Monte Carlo temperature scan with the model's ground state (2 spins and 50 couplings per cell, supercells of some thousands of spins): 2.1 min on 2 vCPUs (AMD EPYC).", "Together these used 1.8 vCPU-hours."]}}